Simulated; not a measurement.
{"formula": "Y2InN", "space_group": "Cmcm", "property": "Bader charges", "method": {"name": "r²SCAN, with Bader's analysis of the density", "program": "our DFT code", "known_error": "In our tests on over 100 crystals, our DFT code's and VASP's mean charges of an element differed by 0.01 e in the median, and by about 0.3 e at most, in perchlorates, where our DFT code's match a calculation with all the electrons."}, "notes": ["A Bader charge is not an oxidation state: in a salt it's usually smaller, and in an alloy it also counts how the atoms share the space.", "Our own script averages the atoms' charges, and gives any maximum of the density on a bond between two like atoms of a non-metal or metalloid to those atoms.", "Electrons between the atoms, as in an electride, count as an atom's unless the density has a maximum there.", "The remaining notes are on the crystal's structure and ground state.", "r²SCAN can give a metal moments that are too large, or that the real one lacks, and can choose the wrong order."], "caution": "The crystal's structure or ground state is in some doubt; see the notes after the results.", "values": {"mean_charges_e": {"Y": 1.55, "In": -1.05, "N": -2.05}, "mean_basin_volumes_Å3": {"Y": 16.8, "In": 32.1, "N": 16.3}}, "structure": {"cell": {"a": 3.535, "b": 19.253, "c": 4.822}, "sites": [["Y", "4c", 0, 0.114, 0.25], ["Y", "4c", 0, 0.288, 0.25], ["In", "4c", 0, 0.4573, 0.25], ["N", "4c", 0, 0.7007, 0.25]], "relaxed_in": "r²SCAN", "starting_structure": "a calculated one from the Alexandria database"}, "ground_state": {"method": "r²SCAN", "program": "our DFT code", "energy_above_hull_meV_per_atom": 76, "magnetic_order": "ferromagnetic", "kind_of_order_is_decided_in_this_method": false}, "notes_on_the_results": {"notes": ["The remaining notes are on the crystal's structure and ground state.", "The magnetic order is undecided, since a rougher run with opposed spins, which are slight within the atomic spheres, ended near or below parallel spins and wasn't followed up."]}, "run_times": {"this_property": ["Our DFT code, r²SCAN single point with Bader charges (8 atoms, 560 k-points, spin-polarised): 25 s on 16 vCPUs (AMD EPYC)."]}}